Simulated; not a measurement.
{"step": "cyclo[C(CHCH2)CHCHCHCH]* → cyclo[C(CCH2)CHCHCHCH]* + H*", "covered_by": "Si*, 14 in the cell, or 14.4 a nm²", "face": "CsCl-type RuSi(110)", "about": "Part of a network of reactions for the thermal atomic layer deposition of RuSi on itself. The slab was cut from the crystal at rev-vdW-DF2's lattice (a = 2.931 Å), and is 6.3 Å thick, with its lowest 50% of atoms held and Ru and Si outermost. In rev-vdW-DF2 it had the lowest surface energy of 8 endings of 5 low-index faces that aren't polar, each in its smallest cell, at chemical potentials midway between those of the film's equilibria with its two neighbouring solids. In rev-vdW-DF2's tests of this slab with Cl, CO and an adatom, a finer k-mesh than the energies' moved an energy of adsorption by up to 0.03 eV (1.5%), a wider cell (where the site was the same) by 0.02 eV (1.1%), and more held layers by 0.04 eV (2.2%), where the percentages are of those energies' mean size. The film is taken to be this form of the crystal, though it may grow in another, or be amorphous.", "method": "Plane-wave PAW DFT in our DFT code. rev-vdW-DF2 made the structures and vibrations, from starts that learned potentials proposed, and r²SCAN+rVV10, optB88-vdW and RPBE are single points on those structures. optB88-vdW is close kin to rev-vdW-DF2, so their agreement shows little. RPBE has no dispersion, so it binds large fragments too weakly, to the slab and to each other. A star marks what is adsorbed. Energies are electronic, with no zero-point energy unless they say so. PET-MAD ran with D3 dispersion. The slab is Ru32Si32, with its lowest 32 atoms held, in a cell of 0.97 nm² by 27.5 Å, with a dipole correction. Its k-mesh is 2×2 shifted for structures and 3×3 for energies, which are extrapolated from a Gaussian smearing of 0.2 eV. Each energy had a search for lower electronic states. rev-vdW-DF2's also tested for a magnet, and the other methods have spin only where it found one. In a bond or a structure the slab's atoms are marked (s) and the layer's (l), and z is from the slab's highest atom under the layer alone. Atoms count as bonded within 1.22 times the sum of their covalent radii plus 0.1 Å, and hollows of different stacking aren't told apart. Wavenumbers are with the slab held still, so by the reduced mass the stretch of a bond to one of its atoms is too low, by up to about half where that atom is much the lighter. The layer is held still too, so the stretch of a heavy atom's bond to one of its light atoms can be several times too low. The layer serves as the surface. Its atoms stay near their places in the lowest arrangement found in which all touch the slab, and none of the slab's moves by over about 1.8 Å. Each energy is taken against that layer alone. Whatever the equation names is added to the whole layer. Whether such a layer would form, or last at a process's temperature, isn't tested here. Each reactant and product is at its lowest found, in a cell of its own with the whole layer.", "the_layer_alone_in_rev-vdW-DF2": {"copies_by_their_bonds": {"Si to 1 Ru and 1 Si": 10, "Si to 2 Ru and 1 Si": 4}, "contacts_of_bonding_length_between_copies": {"Si–Si": 22}}, "search": "The learned potential PET-MAD began 18 scans and 40 guesses with the bonds half made, and refined the lowest. DFT tried 1 of its lowest paths, and a lower one may exist. Moves between sites are taken to be faster than the step.", "known_errors": ["Against 15 barriers of small molecules on Ru, Rh, Ir and NiAl, derived from measurements (three are those of functionals that match molecular beams, one of them RPBE), the mean absolute error was 0.41 eV (46% of the mean size) in rev-vdW-DF2, 0.50 (55%) in r²SCAN+rVV10, 0.35 (39%) in optB88-vdW and 0.16 (18%) in RPBE. On average rev-vdW-DF2 put the 7 from the gas 0.56 eV (77%) too low, the 5 splittings on the surface 0.29 eV (31%) too low and the 3 recombinations 0.28 eV (22%) too high. In rev-vdW-DF2, 29 differences between them of over 0.2 eV (0.87 on average) were 58% off, and 86% had the right sign. So rev-vdW-DF2 missed our pass mark (0.2 eV and 25%, with differences under 50% off and 85% right in sign). RPBE met it. Trends between faces are barely tested. No measured case had a halogen, a precursor or a large ligand, or was on Mo or a silicide.", "That check is of clean faces. Among spectators only two values were checked, water's binding among O on Ru and CO's barrier to burning among O on Rh (with 0.44 of a layer, against the measured 0.5), and the mean absolute error was 0.18 eV (20% of the mean size) in rev-vdW-DF2, 0.33 (37%) in r²SCAN+rVV10, 0.18 (21%) in optB88-vdW and 0.27 (30%) in RPBE. These are too few for a pass.", "A lower arrangement may exist. A fragment that is no step's reactant has seldom had such a start.", "Of 161 random states and tops on covered faces, a search twice as long from another seed found one lower by over 0.1 eV for 29 (18%), by 1.12 eV at most, and only a higher one for 25. It found one for 1 of the 2 that had none.", "In 14 random cases with no spin in the narrower cells, VASP's r²SCAN+rVV10 gave the saddles' heights over their two ends within 0.008 eV of this program's on average (1.0% of their mean size), and 0.04 eV at worst."], "outcome": "The top is a saddle that was converged on DFT's forces, with a negative curvature along its mode. DFT relaxations from its two sides gave the structures before and after it. Those could stop at 0.05 eV/Å, so either may be a shelf and no true minimum.", "top_above_the_reactants_eV": {"covered": {"rev-vdW-DF2": 1.65, "r²SCAN+rVV10": 1.64, "optB88-vdW": 1.72, "RPBE": 1.8, "range": "0.16 eV, 9% of their mean size (0.08 eV without RPBE)"}, "clean": {"rev-vdW-DF2": 1.26, "r²SCAN+rVV10": 1.33, "optB88-vdW": 1.44, "RPBE": 1.46}}, "top_above_the_products_eV": {"covered": {"rev-vdW-DF2": 1.29, "r²SCAN+rVV10": 1.41, "optB88-vdW": 1.49, "RPBE": 1.33, "range": "0.20 eV, 14% of their mean size (0.20 eV without RPBE)"}, "clean": {"rev-vdW-DF2": 0.84, "r²SCAN+rVV10": 1.01, "optB88-vdW": 0.88, "RPBE": 0.76}}, "reaction_energy_eV": {"covered": {"rev-vdW-DF2": 0.35, "r²SCAN+rVV10": 0.23, "optB88-vdW": 0.23, "RPBE": 0.47, "range": "0.24 eV, 75% of their mean size (0.12 eV without RPBE)", "signs": "agree"}, "clean": {"rev-vdW-DF2": 0.42, "r²SCAN+rVV10": 0.32, "optB88-vdW": 0.56, "RPBE": 0.7}}, "rise_of_the_top_from_the_clean_face_eV": {"rev-vdW-DF2": 0.62, "r²SCAN+rVV10": 0.64, "optB88-vdW": 0.33, "RPBE": 0.29, "range": "0.35 eV, 74% of their mean size (0.31 eV without RPBE)", "signs": "agree"}, "rates": {"about": "By transition-state theory, at kT/h over the highest in free energy of the top and the two sides, with no tunnelling, diffusion or count of equivalent paths. Where two fragments meet, a constant is per site, and is to be multiplied by both coverages. The adsorbate's atoms vibrate harmonically on a rigid slab, with imaginary modes and those under 50 cm⁻¹ raised to that, which understates the entropy of what is loosely bound. They leave out the layer's own vibrations and the entropy of its arrangements.", "°C": [200, 300, 400], "forward": {"rev-vdW-DF2_zero_point_change_to_the_top_eV": -0.17, "rev-vdW-DF2_prefactor_over_the_top_at_300_°C_per_s": "2.1e+13", "log10_rate_constant_per_s": {"rev-vdW-DF2": [-2.5, 0.3, 2.3], "r²SCAN+rVV10": [-2.4, 0.4, 2.4], "optB88-vdW": [-3.2, -0.3, 1.8], "RPBE": [-4.2, -1.0, 1.2], "range": [1.8, 1.4, 1.2], "range_without_RPBE": [0.8, 0.7, 0.6]}}, "backward": {"rev-vdW-DF2_zero_point_change_to_the_top_eV": -0.08, "rev-vdW-DF2_prefactor_over_the_top_at_300_°C_per_s": "7.4e+12", "log10_rate_constant_per_s": {"rev-vdW-DF2": [-0.1, 2.2, 3.8], "r²SCAN+rVV10": [-1.4, 1.2, 2.9], "optB88-vdW": [-2.2, 0.5, 2.3], "RPBE": [-0.6, 1.8, 3.5], "range": [2.1, 1.7, 1.5], "range_without_RPBE": [2.1, 1.7, 1.5]}}}, "in_rev-vdW-DF2": {"apart": {"cyclo[C(CHCH2)CHCHCHCH]*": "C to 1 Si (×5)", "cyclo[C(CCH2)CHCHCHCH]*": "C to 1 Si (×4)", "H*": "H to 1 Si"}, "along_the_path": {"before": {"eV_against_the_top_on_the_structures_mesh": -0.38, "parting_C4–H5_Å": 1.12, "bonded": "C to 1 Si (×4)"}, "top": {"eV_against_the_top_on_the_structures_mesh": 0.0, "parting_C4–H5_Å": 1.51, "bonded": "C to 1 Si (×4); H to 1 Si"}, "after": {"eV_against_the_top_on_the_structures_mesh": -1.11, "parting_C4–H5_Å": 3.18, "bonded": "C to 1 Si (×4); H to 1 Si"}}, "at_the_top": {"bonds_to_the_slab_Å": {"C1–Si(l)": [1.94], "C4–Si(l)": [1.97], "H5–Si(l)": [1.74], "C7–Si(l)": [1.95], "C9–Si(l)": [2.01]}, "own_bonds_Å": {"C1–C4": 1.51, "C4–C6": 1.4, "C6–C7": 1.5, "C7–C9": 1.54, "C9–C11": 1.47, "C6–C13": 1.44, "C11–C13": 1.37}, "bader_charge_e": -2.36, "bader_charges_e": {"C1": -0.6, "C4": -0.59, "C6": -0.02, "C7": -0.59, "C9": -0.51, "C11": -0.04, "C13": -0.04}, "work_function_eV": {"the_layer_alone": 4.31, "with_it": 3.8}, "wavenumbers_cm-1": "1151i 133 158 222 237 250 322 364 443 492 556 602 650 673 734 764 779 871 887 901 917 954 986 1024 1036 1072 1085 1101 1135 1183 1236 1289 1325 1373 1456 1478 2855 2912 2975 2990 3091 3114", "structure_Å": "C1 0.00 0.00 4.04; H2 0.09 -0.89 4.68; H3 -0.69 0.70 4.53; C4 1.35 0.60 3.72; H5 2.43 -0.32 4.26; C6 1.74 1.87 4.16; C7 3.06 2.49 3.79; H8 3.87 2.00 4.36; C9 2.91 3.98 4.16; H10 3.81 4.44 4.60; C11 1.70 4.01 5.00; H12 1.34 4.92 5.49; C13 1.04 2.82 4.97; H14 0.07 2.63 5.44; Si(l) -0.72 -0.69 2.37; Si(l) 2.00 0.15 1.92; Si(l) 3.55 -1.13 3.22; Si(l) 3.60 2.16 1.94; Si(l) 2.56 4.87 2.40"}}, "doubts": ["Some of these results are doubtful; see the notes after them."], "notes_on_the_results": {"doubts": ["cyclo[C(CHCH2)CHCHCHCH]* moves an atom of the slab or the layer by 1.14 Å, so it doesn't simply lie on the face as that was cut.", "H* moves distant atoms of the slab or the layer by up to 1.03 Å, so its energy may include a change of the face itself.", "The top moves an atom of the slab or the layer by 1.16 Å, so it doesn't simply lie on the face as that was cut."]}, "run_times": ["a search for a fragment's layers with the learned potential PET-MAD (84 atoms): 1,604 s on 16 vCPUs (AMD EPYC).", "anneals by molecular dynamics, and relaxations with a learned potential, and not DFT (78 atoms): 102 s on one shared H100.", "relaxations with a learned potential, and not DFT (78 atoms): 2 s on one shared H100.", "rev-vdW-DF2 relaxation of a slab in our DFT code, 5 runs (78 atoms): 53 to 118 s each on 16 vCPUs (AMD EPYC, Intel Xeon).", "rev-vdW-DF2 single point on a slab in our DFT code, with a search for lower electronic states, 4 runs (78 to 92 atoms): 35 to 786 s each on 16 vCPUs (AMD EPYC, Intel Xeon).", "a search for a fragment's poses with the learned potential PET-MAD (92 atoms): 836 s on 16 vCPUs (AMD EPYC).", "a search for a step's saddles with the learned potential PET-MAD (92 atoms): 1,125 s on 16 vCPUs (AMD EPYC).", "rev-vdW-DF2 search for a saddle and its ends in our DFT code, with the learned potential PET-MAD choosing the steps (92 atoms): 717 s on 16 vCPUs (Intel Xeon).", "r²SCAN+rVV10 single point on a slab in our DFT code, with a search for lower electronic states, 2 runs (78 to 92 atoms): 134 to 211 s each on 16 vCPUs (Intel Xeon).", "optB88-vdW single point on a slab in our DFT code, with a search for lower electronic states, 2 runs (78 to 92 atoms): 30 to 61 s each on 16 vCPUs (AMD EPYC, Intel Xeon).", "RPBE single point on a slab in our DFT code, with a search for lower electronic states, 2 runs (78 to 92 atoms): 29 s each on 16 vCPUs (AMD EPYC).", "rev-vdW-DF2 force constants of an adsorbate by finite differences in our DFT code, 3 runs (92 atoms): 411 to 839 s each on 16 vCPUs (AMD EPYC, Intel Xeon)."]}